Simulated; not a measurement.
{"formula": "Pd3CuSb", "space_group": "P2_1/m", "property": "relaxed structure and formation energy", "method": {"name": "r²SCAN", "program": "dft", "known_error": "On compounds other than oxides and halides in our tests, it missed measured formation enthalpies by 0.06 eV per atom and volumes by 1.6% on average. Its competing phases and elements may have used any of our builds. Put on one zero, their energies agreed within 0.13 meV per atom in nine of ten, but about one magnetic run in fifty ended in another state."}, "notes": ["A learned potential took the relaxation's first steps, and DFT finished it. No distortion of lower symmetry was looked for, except any that an order of spins or orbitals brings, so the crystal may be unstable against one.", "The values with spin–orbit coupling rest on a further run, with no atom moved. All the others leave it out.", "The hull is built from a list of measured and predicted phases of these elements, in the same method. Most of those were relaxed by a learned potential and then loosely by DFT, which in a few left the potential's cell as it was.", "In our tests the cohesive energies of 22 transition metals missed by 0.4 eV per atom on average, and a compound carries its elements' errors in proportion.", "The states at the Fermi level are averaged over about 0.1 eV.", "A label such as Pd1 counts that element's sites, in the structure's order.", "The formation energy is relative to fcc Pd (ferromagnetic in r²SCAN, unlike the real metal; the moments lower that metal by about 10 meV per Pd atom), fcc Cu and rhombohedral Sb.", "Our list of phases has no other structure of this formula, so none was compared."], "structure": {"cell": {"a": 5.275, "b": 4.342, "c": 7.166, "beta": 108.92}, "sites": [["Pd", "2e", 0.1624, 0.25, 0.4888], ["Pd", "2e", 0.3144, 0.25, 0.9216], ["Pd", "2e", 0.7275, 0.25, 0.7289], ["Cu", "2e", 0.9714, 0.25, 0.1041], ["Sb", "2e", 0.6099, 0.25, 0.3029]], "relaxed_in": "r²SCAN", "before_relaxation": {"source": "a calculated one from the Alexandria database", "space_group": "P2_1/m", "cell": {"a": 5.308, "b": 4.401, "c": 7.229, "beta": 108.83}, "sites": [["Pd", "2e", 0.1624, 0.25, 0.4923], ["Pd", "2e", 0.3166, 0.25, 0.9218], ["Pd", "2e", 0.7308, 0.25, 0.7271], ["Cu", "2e", 0.9698, 0.25, 0.1048], ["Sb", "2e", 0.6054, 0.25, 0.3044]]}}, "values": {"formation_energy_eV_per_atom": -0.309, "energy_above_hull_meV_per_atom": 49, "cohesive_energy_eV_per_atom": 4.06, "band_gap_eV": 0.0, "states_at_fermi_level_per_eV_per_atom": 0.28, "unenhanced_sommerfeld_coefficient_mJ_per_K2_per_mol_of_atoms": 0.66, "density_g_per_cm3": 10.79, "volume_Å3_per_atom": 15.53, "magnetic_order": "none", "formation_energy_with_spin_orbit_eV_per_atom": -0.302, "band_gap_with_spin_orbit_eV": 0.0, "states_at_fermi_level_with_spin_orbit_per_eV_per_atom": 0.28, "dimensions_of_bonding": 3, "is_polar": false, "nearest_neighbours_Å": {"Pd–Cu": 2.55, "Pd–Sb": 2.67}, "neighbours": {"Pd1": "1 Cu at 2.61 Å, 4 Sb (2 at 2.69, 1 at 2.78 and 1 at 3.06 Å) and 7 Pd at 2.80 to 3.28 Å [anticuboctahedron]", "Pd2": "3 Cu (1 at 2.55 and 2 at 2.62 Å), 3 Sb (1 at 2.67 and 2 at 2.81 Å) and 5 Pd at 2.90 to 2.95 Å", "Pd3": "3 Cu (1 at 2.58 and 2 at 2.73 Å), 3 Sb (2 at 2.77 and 1 at 2.91 Å) and 8 Pd at 2.84 to 3.38 Å", "Cu": "7 Pd at 2.55 to 2.73 Å, 2 Cu at 2.71 Å and 1 Sb at 2.73 Å", "Sb": "10 Pd at 2.67 to 3.06 Å and 1 Cu at 2.73 Å"}, "lowest_mixture_of_other_formulas": [{"formula": "Pd8Sb3", "space_group": "R-3c", "share_of_atoms": 0.733, "formation_energy_eV_per_atom": -0.45, "structure_is_from": "the Materials Project"}, {"formula": "PdCu3", "space_group": "P4/mmm", "share_of_atoms": 0.267, "formation_energy_eV_per_atom": -0.102, "structure_is_from": "the Materials Project"}], "energy_above_that_mixture_meV_per_atom": 49}, "notes_on_the_results": {"notes": ["No lower state came from starting with parallel spins."]}, "run_times": {"relaxation_and_ground_state": ["The learned potential PET-MAD, first guess at the structure, which DFT may not use (10 atoms): 9 s on 4 vCPUs (AMD EPYC).", "r²SCAN single point, 2 runs (10 atoms): 18 s (72 k-points, spin-polarised) and 24 s (210 k-points, light settings) on 4 vCPUs (Intel Xeon).", "r²SCAN single point, 3 runs (10 atoms): from 8 s (210 k-points, spin-polarised, light settings) to 15 s (560 k-points) on 16 vCPUs (AMD EPYC), summing to 32 s.", "r²SCAN relaxation (10 atoms, 240 k-points, 6 steps): 14 s on 16 vCPUs (AMD EPYC).", "r²SCAN single point with band energies (10 atoms, 288 k-points, bands at 416 k-points): 20 s on 16 vCPUs (AMD EPYC).", "r²SCAN single point with density of states (10 atoms, 120 k-points, 960-point k-mesh for the density of states): 12 s on 16 vCPUs (AMD EPYC).", "r²SCAN+SOC single point with density of states (10 atoms, 120 k-points, 960-point k-mesh for the density of states): 67 s on 16 vCPUs (Intel Xeon).", "Together these used 42 vCPU-minutes."]}}